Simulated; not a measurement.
{"formula": "Eu2SnS4", "space_group": "Pbam", "property": "Mössbauer parameters", "of": {"nucleus": "119Sn"}, "method": {"name": "r²SCAN+rVV10", "program": "dft", "known_error": "In our tests its isomer shifts missed 27 measured ones by 0.12 mm/s on average, and its splittings were typically a quarter off, and too large for tin(II)."}, "notes": ["The parameters are for atoms at rest. Velocities are for the γ ray of 23.87 keV. The splitting has the sign of eQVzz, for the excited level's tabulated quadrupole moment Q of −132 mb (Stone, IAEA, INDC(NDS)-0833, 2021).", "The hyperfine field rests on the calculated magnetic order, leaves out its orbital and dipolar parts, and isn't given as a value. At Sb in Pd₂MnSb it was 15% too large (Phys. Rev. C 13, OSTI 7362589).", "The isomer shift is against CaSnO₃ or SnO₂, from the density at the nucleus by a straight line that is fitted to the measured shifts of 27 sites. How well it ranks similar crystals hasn't been tested.", "Spin–orbit coupling is left out, which can move the gradients at and beside Eu and Sn. In our tests it moved some heavy elements' by next to nothing, and Bi's in Bi₂Se₃ by over half.", "The gradients are those of the magnetic state, whose order, uneven filling of the orbitals or slight distortion can give a site a gradient or an asymmetry that the structure's symmetry forbids.", "The remaining notes are on the crystal's structure and ground state.", "r²SCAN can make the volume of a compound of divalent Eu 5% too small."], "caution": "The crystal's structure or ground state is in some doubt; see the notes after the results.", "values": {"sites": {"Sn": {"isomer_shift_mm_per_s": 1.91, "quadrupole_splitting_mm_per_s": 0.88, "Vzz_1e21_V_per_m2": -10.4, "asymmetry": 0.31, "Vzz_axis": "towards a neighbouring S", "contact_hyperfine_field_T": null}}}, "structure": {"cell": {"a": 7.179, "b": 11.465, "c": 4.062}, "sites": [["Eu", "4g", 0.0902, 0.3182, 0], ["Sn", "2b", 0, 0, 0.5], ["S", "4g", 0.233, 0.0536, 0], ["S", "4h", 0.1288, 0.794, 0.5]], "relaxed_in": "r²SCAN+rVV10", "starting_structure": "a measured one from the Crystallography Open Database"}, "ground_state": {"method": "r²SCAN+rVV10", "program": "dft", "energy_above_hull_meV_per_atom": 16, "magnetic_order": "antiferromagnetic"}, "notes_on_the_results": {"notes": ["At Sn the calculation gives a contact hyperfine field of zero.", "By Löwdin's projections, Sn's valence shell holds 1.35 s and 1.86 p electrons, of which the p orbital along the axis of Vzz holds 0.64 electrons, and the two across it 0.61 each on average. These counts move charge from anions to cations, so they compare only between sites with like neighbours, and to about 0.03 electron. In our tests an imbalance of under 0.2 electron followed the gradient poorly. In a few test crystals an s electron was worth about +3.6 mm/s of shift, and a p electron −0.4.", "The remaining notes are on the crystal's structure and ground state.", "Its volume ends 10% smaller than in the measured structure from which it began, which is beyond the usual error.", "The crystal's relaxation began in space group Pnma with 28 atoms in the primitive cell, and ended within 0.03 Å of the higher symmetry of space group Pbam.", "Learned potentials relaxed some other structures of this formula and put them higher, and DFT didn't calculate them, so one may still be lower.", "r²SCAN puts europium's filled 4f states too high, which often closes a gap. In that functional the crystal's electrons nearly fill whole bands, so the real one may well be a semiconductor.", "Spin–orbit coupling takes the ground state's density of states at the Fermi level from 0.65 to 1.17 per eV per atom. So large a change may come from a sharp peak, and is then unreliable.", "r²SCAN+rVV10 can choose the wrong magnetic order in a metal."]}, "run_times": {"this_property": ["r²SCAN+rVV10 single point with electric field gradients, 2 runs (28 atoms, spin-polarised): 2.5 min (90 k-points) and 6.9 min (180 k-points) on 16 vCPUs (AMD EPYC).", "r²SCAN+rVV10 single point (28 atoms, 144 k-points, spin-polarised): 3.3 min on 16 vCPUs (AMD EPYC).", "Together these used 3.4 vCPU-hours."]}}